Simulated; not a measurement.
{"material": "Re₃B on ZnO(10-10)", "family": "contacts to zinc oxide and gallium oxide", "design": {"semiconductor": "ZnO", "face": "(10-10)", "contact": "Re3B"}, "name": "Re₃B on ZnO(10-10)", "semiconductor": "ZnO", "semiconductor_face": "(10-10)", "contact": "Re3B", "contact_structure": "relaxed from COD 1511311", "contact_space_group": "Cmcm", "spin": "none, so any magnetic order is left out", "terminating_element": null, "segregated_element": null, "method": "Periodic cells of alternating semiconductor and contact, each with two interfaces and its own orientation of the contact, which takes the strain. The learned potential PET-MAD chose each cell's endings and arrangement. Our DFT code then relaxed all but the semiconductor's middle in r²SCAN (PAW, 480 eV). A barrier joins r²SCAN's Fermi level to the bulk's HSE06 band edges through the electrostatic potential in that middle, with spin–orbit coupling in the valence edge. It and the interface energy are means of the cell's two interfaces. The interface energy is against the bulk semiconductor and the strained contact, whose strain energy is the learned potential's, at the chemical potentials given, which are in the middle of any range that is left free, and against the pure element for any added atoms. That with no reservoir has each cell at the potentials that favour it least, of those that the two crystals allow. A relaxation has settled once its forces are under 0.12 eV/Å and the next step promises under 0.03 eV, or once they are under 0.35 eV/Å and two steps have gained under 0.03 eV.", "check_against_measurements": {"summary": "This method failed its comparison with measurements on such contacts. Against published electron barriers of 28 contacts on ZnO and β-Ga₂O₃, it was 0.57 eV off (root mean square), and 0.28 eV too low on average. The difference between two contacts was 0.75 eV off, which is worse than the 0.25 eV of predicting none, as it makes barriers vary with the metal far more than measured ones do. Compounds and interface energies are unchecked. That comparison came before the search was made to favour stoichiometric faces, and a rerun of most of its cases was still worse than predicting none. The calculated gaps of ZnO and β-Ga₂O₃ are only 2.50 and 4.19 eV, against a measured 3.35 (as quoted in Allen's thesis, University of Canterbury, 2008) and 4.88 (as quoted by Mock et al., Physical Review B 96, 245205, 2017), so hole barriers are probably too low. So these values are this method's, and aren't known to be a real contact's.", "properties": {}}, "notes": ["with one cell, the barrier is that of the arrangement found, and another search could give a different one", "every interface is clean and at 0 K; the search lets the outer 3 to 4 Å of each crystal mix, which for a reactive metal can take up most or all of the contact, as that may be only 11 Å thick", "the search is short and can miss the lowest arrangement, and the barriers have no image lowering or band bending", "the k-mesh is shifted to leave out the zone's centre, so states at a band's very edge aren't sampled; a negative barrier means that the Fermi level lies in the band, and its size is rough", "VASP supplied the band edges' small steps from the k-mesh to the true extrema, and the spin–orbit shift", "in choosing the cells, any more or less O than a stoichiometric face has was priced at whichever end of the semiconductor's range of chemical potentials favours it least"], "caution": "Some of these results are doubtful; see the notes after them.", "electron_barrier_eV": -0.03, "hole_barrier_eV": 2.53, "hse06_band_gap_eV": 2.5, "interface_energy_J_per_m2": 2.47, "interface_energy_with_no_reservoir_J_per_m2": 2.65, "values_are": "means over the cells", "cells_without_a_result": 0, "barrier_standard_error_eV": 0.27, "barrier_standard_error_is": "from the 0.27 eV by which such a contact's cells usually scatter", "chemical_potentials_against_the_elements_eV": {"Zn": -1.64, "O": -1.64, "Re": -0.15, "B": -0.45}, "cells": [{"contact_face": "(001)", "contact_strains_percent": [2.1, -2.0], "area_angstrom2": 67.7, "formula": "B25O68Re65Zn68", "electron_barrier_eV": -0.03, "hole_barrier_eV": 2.53, "interface_energy_J_per_m2": 2.47, "rough_electron_barriers_at_the_semiconductors_upper_and_lower_faces_from_the_field_in_its_middle_eV": [0.05, -0.11], "k_mesh": [4, 4, 1], "largest_force_eV_per_angstrom": 0.104, "relaxation_settled": true, "thickest_mixed_layer_angstrom": 0.0, "contact_atoms": 90, "contact_atoms_over_3.6_angstrom_from_the_semiconductors": 64, "structure_from_the_learned_potential": {"lattice_angstrom": [[-6.478, 0.0, 0.0], [-3.239, -10.451, 0.0], [1.938, -2.25, 40.925]], "species": ["Re", "Re", "Re", "Re", "Re", "Re", "Re", "Re", "Re", "Re", "B", "Re", "Re", "B", "B", "Re", "Re", "Re", "B", "B", "Zn", "O", "Zn", "O", "Zn", "Zn", "O", "O", "O", "Zn", "O", "O", "O", "Zn", "Zn", "Zn", "O", "O", "Zn", "O", "Zn", "Zn", "Zn", "O", "O", "O", "Zn", "O", "O", "Zn", "Zn", "Zn", "O", "O", "O", "Zn", "O", "Zn", "Zn", "Zn", "Zn", "O", "Zn", "O", "Zn", "O", "Zn", "O", "Zn", "O", "Zn", "O", "Zn", "O", "Zn", "O", "Zn", "O", "Zn", "O", "Zn", "O", "Zn", "O", "Zn", "O", "Zn", "O", "Zn", "O", "Zn", "O", "Zn", "O", "Zn", "O", "Zn", "O", "Zn", "O", "Zn", "O", "Zn", "O", "Zn", "O", "Zn", "O", "Zn", "O", "Zn", "O", "Zn", "O", "Zn", "O", "Zn", "O", "Zn", "O", "Zn", "O", "Zn", "O", "Zn", "Zn", "Zn", "Zn", "O", "O", "O", "O", "Zn", "Zn", "O", "O", "Zn", "O", "Zn", "O", "Zn", "Zn", "Zn", "O", "O", "O", "O", "Zn", "Zn", "O", "O", "O", "Zn", "O", "Zn", "Zn", "B", "Re", "Re", "Re", "Re", "B", "B", "Re", "B", "B", "Re", "Re", "Re", "Re", "Re", "Re", "Re", "Re", "Re", "Re", "B", "B", "B", "B", "B", "Re", "Re", "Re", "Re", "Re", "Re", "Re", "Re", "Re", "Re", "Re", "Re", "Re", "Re", "Re", "B", "B", "B", "B", "B", "Re", "Re", "Re", "Re", "Re", "Re", "Re", "Re", "Re", "Re", "Re", "Re", "Re", "Re", "Re", "B", "B", "B", "B", "B", "Re", "Re", "Re", "Re", "Re"], "cartesian_positions_angstrom": [[-5.484, -7.944, -16.472], [-4.874, -1.707, -16.468], [-7.442, -5.862, -16.391], [-2.917, -3.795, -16.368], [-3.525, -10.102, -16.37], [-3.604, -6.226, -15.426], [-8.025, -8.427, -15.435], [-2.91, -0.097, -15.413], [-0.949, -2.11, -15.303], [-5.568, -4.228, -15.306], [-6.12, -8.784, -14.34], [-3.95, -8.543, -14.347], [-3.404, -2.317, -14.325], [-8.306, -6.562, -14.292], [-5.557, -2.352, -14.256], [-5.384, -0.238, -14.198], [-6.138, -6.676, -14.127], [-1.506, -4.437, -14.087], [-5.314, -5.236, -12.926], [-3.369, -9.63, -12.486], [-7.803, -7.758, -12.364], [-1.489, -4.374, -12.198], [-2.004, -2.361, -12.163], [-8.506, -9.837, -12.1], [-4.56, -2.467, -12.082], [-5.045, -7.812, -12.056], [-4.885, -4.513, -11.948], [-4.459, -9.789, -11.71], [-8.109, -7.252, -10.476], [-8.078, -5.246, -10.425], [-1.627, -2.018, -10.294], [-4.873, -2.014, -10.259], [-4.875, -7.244, -10.238], [-4.884, -0.042, -10.2], [-4.851, -5.289, -10.108], [-1.583, -0.079, -9.974], [-3.177, -4.643, -9.376], [-6.521, -4.657, -9.352], [-3.198, -7.872, -9.374], [-6.512, -9.841, -9.322], [-6.549, -7.859, -9.349], [-6.499, -2.688, -9.348], [-3.234, -2.673, -9.307], [-3.174, -9.834, -9.195], [-3.229, -7.224, -7.518], [-6.496, -7.234, -7.505], [-3.216, -5.25, -7.463], [-6.482, -2.024, -7.497], [-3.241, -2.0, -7.484], [-6.497, -5.252, -7.448], [-3.253, -0.016, -7.412], [-6.459, -0.044, -7.348], [-4.854, -4.623, -6.569], [-1.622, -4.603, -6.534], [-4.867, -9.826, -6.529], [-4.855, -7.842, -6.559], [-8.082, -9.824, -6.491], [-8.108, -7.848, -6.527], [-4.862, -2.644, -6.536], [-1.621, -2.627, -6.525], [-1.62, -5.224, -4.648], [-8.098, -7.201, -4.681], [-4.858, -5.225, -4.664], [-4.858, -7.207, -4.699], [-8.094, -10.462, -4.624], [-4.859, -1.99, -4.69], [-4.861, -10.445, -4.644], [-1.619, -1.975, -4.682], [-3.239, -7.831, -3.74], [-3.239, -9.811, -3.74], [-6.478, -7.831, -3.74], [-6.478, -9.811, -3.74], [-6.478, -2.605, -3.74], [-6.478, -4.585, -3.74], [-3.239, -2.605, -3.74], [-3.239, -4.585, -3.74], [-6.478, -5.218, -1.87], [-6.478, -7.198, -1.87], [-3.239, -5.218, -1.87], [-3.239, -7.198, -1.87], [-6.478, -10.444, -1.87], [-3.239, -1.973, -1.87], [-3.239, -10.444, -1.87], [-6.478, -1.973, -1.87], [-8.097, -7.831, -0.935], [-8.097, -9.811, -0.935], [-4.858, -7.831, -0.935], [-4.858, -9.811, -0.935], [-4.858, -2.605, -0.935], [-4.858, -4.585, -0.935], [-1.619, -2.605, -0.935], [-1.619, -4.585, -0.935], [-4.858, -5.218, 0.935], [-4.858, -7.198, 0.935], [-1.619, -5.218, 0.935], [-8.097, -7.198, 0.935], [-4.858, -10.444, 0.935], [-1.619, -1.973, 0.935], [-8.097, -10.444, 0.935], [-4.858, -1.973, 0.935], [-6.478, -7.831, 1.87], [-6.478, -9.811, 1.87], [-3.239, -7.831, 1.87], [-3.239, -9.811, 1.87], [-3.239, -2.605, 1.87], [-3.239, -4.585, 1.87], [-6.478, -2.605, 1.87], [-6.478, -4.585, 1.87], [-3.239, -5.218, 3.74], [-3.239, -7.198, 3.74], [-6.478, -5.218, 3.74], [-6.478, -7.198, 3.74], [-3.239, -10.444, 3.74], [-6.478, -1.973, 3.74], [-6.478, -10.444, 3.74], [-3.239, -1.973, 3.74], [-4.856, -7.83, 4.658], [-4.86, -9.812, 4.688], [-8.1, -7.849, 4.632], [-8.093, -9.827, 4.695], [-1.621, -2.6, 4.648], [-1.621, -4.579, 4.666], [-4.856, -2.606, 4.661], [-4.858, -4.59, 4.684], [-1.644, -5.232, 6.494], [-4.858, -5.237, 6.524], [-4.836, -0.028, 6.543], [-1.622, -0.003, 6.536], [-8.11, -7.208, 6.506], [-1.62, -1.983, 6.533], [-4.846, -2.007, 6.562], [-4.857, -7.221, 6.563], [-6.507, -7.906, 7.38], [-6.489, -2.63, 7.431], [-6.495, -4.611, 7.452], [-3.224, -9.833, 7.465], [-3.218, -7.857, 7.452], [-3.246, -4.588, 7.487], [-3.213, -2.596, 7.484], [-6.471, -9.872, 7.544], [-6.644, -5.326, 9.228], [-0.034, -0.002, 9.302], [-3.175, -5.252, 9.297], [-6.637, -7.28, 9.256], [-6.516, -2.007, 9.314], [-3.149, -7.206, 9.344], [-3.163, -1.961, 9.38], [-6.398, -10.398, 9.455], [-4.903, -7.565, 10.113], [-4.762, -9.566, 10.212], [-4.909, -4.626, 10.208], [-1.632, -4.539, 10.255], [-4.867, -2.431, 10.26], [-8.131, -10.028, 10.385], [-1.558, -2.469, 10.479], [-8.125, -7.955, 10.506], [-5.233, -5.179, 11.42], [-5.468, -0.473, 12.226], [-4.279, -8.933, 12.272], [-1.56, -4.609, 12.3], [-6.2, -6.832, 12.322], [-5.532, -2.608, 12.409], [-1.085, -0.539, 12.463], [-3.446, -2.601, 12.475], [-8.334, -6.692, 12.449], [-6.375, -8.911, 12.541], [-0.936, -2.365, 13.421], [-8.263, -8.588, 13.442], [-5.537, -4.436, 13.49], [-2.973, -0.31, 13.487], [-3.702, -6.489, 13.476], [-2.948, -4.025, 14.526], [-7.49, -6.055, 14.567], [-3.582, -10.255, 14.572], [-4.895, -1.874, 14.577], [-5.512, -8.144, 14.584], [-6.591, -1.495, 16.006], [-2.684, -5.676, 16.011], [-5.293, -9.862, 15.984], [-4.644, -3.582, 15.98], [-7.226, -7.754, 15.997], [-4.91, -5.77, 15.83], [-7.524, -9.932, 15.814], [-6.879, -3.677, 15.829], [-2.994, -7.843, 15.775], [-2.339, -1.598, 15.822], [-2.799, -3.856, 17.26], [-5.39, -8.039, 17.275], [-4.742, -1.762, 17.267], [-7.329, -5.943, 17.277], [-3.447, -10.12, 17.264], [-0.911, -2.219, 18.16], [-3.496, -6.401, 18.174], [-2.854, -0.132, 18.158], [-5.442, -4.308, 18.167], [-8.038, -8.487, 18.166], [-3.658, -4.633, 19.524], [-6.257, -8.814, 19.515], [-5.607, -2.549, 19.525], [-8.201, -6.728, 19.539], [-1.071, -0.449, 19.521], [-5.302, -0.35, 19.535], [-1.411, -4.531, 19.531], [-4.011, -8.704, 19.538], [-3.363, -2.432, 19.532], [-5.95, -6.618, 19.548], [-0.893, -2.209, 20.887], [-3.497, -6.391, 20.9], [-2.841, -0.112, 20.892], [-5.43, -4.306, 20.896], [-8.024, -8.49, 20.896], [-2.782, -3.848, 21.774], [-5.392, -8.026, 21.821], [-4.738, -1.758, 21.815], [-7.322, -5.951, 21.819], [-3.451, -10.127, 21.79], [-6.56, -1.483, 23.119], [-2.679, -5.656, 23.08], [-5.277, -9.835, 23.112], [-4.616, -3.578, 23.05], [-7.217, -7.75, 23.124], [-4.915, -5.742, 23.312], [-7.509, -9.918, 23.241], [-6.829, -3.671, 23.209], [-2.967, -7.818, 23.222], [-2.303, -1.582, 23.221]]}, "structure_relaxed_in_r2scan": {"lattice_angstrom": [[-6.478, 0.0, 0.0], [-3.239, -10.451, 0.0], [1.895, -2.345, 40.931]], "species": ["Re", "Re", "Re", "Re", "Re", "Re", "Re", "Re", "Re", "Re", "B", "Re", "Re", "B", "B", "Re", "Re", "Re", "B", "B", "Zn", "O", "Zn", "O", "Zn", "Zn", "O", "O", "O", "Zn", "O", "O", "O", "Zn", "Zn", "Zn", "O", "O", "Zn", "O", "Zn", "Zn", "Zn", "O", "O", "O", "Zn", "O", "O", "Zn", "Zn", "Zn", "O", "O", "O", "Zn", "O", "Zn", "Zn", "Zn", "Zn", "O", "Zn", "O", "Zn", "O", "Zn", "O", "Zn", "O", "Zn", "O", "Zn", "O", "Zn", "O", "Zn", "O", "Zn", "O", "Zn", "O", "Zn", "O", "Zn", "O", "Zn", "O", "Zn", "O", "Zn", "O", "Zn", "O", "Zn", "O", "Zn", "O", "Zn", "O", "Zn", "O", "Zn", "O", "Zn", "O", "Zn", "O", "Zn", "O", "Zn", "O", "Zn", "O", "Zn", "O", "Zn", "O", "Zn", "O", "Zn", "O", "Zn", "O", "Zn", "Zn", "Zn", "Zn", "O", "O", "O", "O", "Zn", "Zn", "O", "O", "Zn", "O", "Zn", "O", "Zn", "Zn", "Zn", "O", "O", "O", "O", "Zn", "Zn", "O", "O", "O", "Zn", "O", "Zn", "Zn", "B", "Re", "Re", "Re", "Re", "B", "B", "Re", "B", "B", "Re", "Re", "Re", "Re", "Re", "Re", "Re", "Re", "Re", "Re", "B", "B", "B", "B", "B", "Re", "Re", "Re", "Re", "Re", "Re", "Re", "Re", "Re", "Re", "Re", "Re", "Re", "Re", "Re", "B", "B", "B", "B", "B", "Re", "Re", "Re", "Re", "Re", "Re", "Re", "Re", "Re", "Re", "Re", "Re", "Re", "Re", "Re", "B", "B", "B", "B", "B", "Re", "Re", "Re", "Re", "Re"], "cartesian_positions_angstrom": [[-5.416, -7.862, -16.445], [-4.831, -1.614, -16.422], [-7.386, -5.768, -16.392], [-2.843, -3.708, -16.351], [-3.462, -10.012, -16.351], [-3.537, -6.139, -15.477], [-7.95, -8.347, -15.452], [-2.847, 0.002, -15.411], [-0.88, -2.005, -15.276], [-5.517, -4.128, -15.351], [-6.05, -8.681, -14.326], [-3.844, -8.406, -14.331], [-3.294, -2.199, -14.323], [-8.3, -6.491, -14.284], [-5.459, -2.261, -14.253], [-5.296, -0.096, -14.224], [-6.105, -6.577, -14.148], [-1.414, -4.374, -14.092], [-5.244, -5.196, -12.922], [-3.471, -9.524, -12.472], [-7.915, -7.562, -12.414], [-1.462, -4.306, -12.184], [-1.912, -2.299, -12.18], [-8.659, -10.003, -12.136], [-4.515, -2.474, -12.124], [-5.134, -7.778, -12.087], [-4.797, -4.505, -11.923], [-4.577, -9.762, -11.724], [-8.138, -7.213, -10.463], [-8.078, -5.202, -10.442], [-1.614, -1.997, -10.268], [-4.864, -2.02, -10.277], [-4.891, -7.226, -10.219], [-4.92, -0.046, -10.261], [-4.847, -5.282, -10.113], [-1.611, -0.051, -9.997], [-3.174, -4.625, -9.353], [-6.518, -4.639, -9.336], [-3.221, -7.858, -9.395], [-6.562, -9.831, -9.332], [-6.57, -7.842, -9.384], [-6.484, -2.672, -9.361], [-3.232, -2.654, -9.331], [-3.187, -9.818, -9.203], [-3.236, -7.22, -7.505], [-6.508, -7.232, -7.503], [-3.214, -5.248, -7.476], [-6.479, -2.014, -7.484], [-3.244, -1.991, -7.48], [-6.501, -5.251, -7.464], [-3.273, -0.005, -7.449], [-6.465, -0.033, -7.377], [-4.856, -4.621, -6.561], [-1.622, -4.597, -6.524], [-4.882, -9.826, -6.535], [-4.867, -7.84, -6.576], [-8.093, -9.823, -6.485], [-8.116, -7.848, -6.537], [-4.861, -2.641, -6.546], [-1.623, -2.62, -6.538], [-1.62, -5.225, -4.658], [-8.098, -7.202, -4.673], [-4.857, -5.227, -4.676], [-4.859, -7.21, -4.694], [-8.094, -10.464, -4.635], [-4.858, -1.992, -4.681], [-4.862, -10.443, -4.664], [-1.619, -1.974, -4.675], [-3.239, -7.831, -3.74], [-3.239, -9.811, -3.74], [-6.478, -7.831, -3.74], [-6.478, -9.811, -3.74], [-6.478, -2.605, -3.74], [-6.478, -4.585, -3.74], [-3.239, -2.605, -3.74], [-3.239, -4.585, -3.74], [-6.478, -5.218, -1.87], [-6.478, -7.198, -1.87], [-3.239, -5.218, -1.87], [-3.239, -7.198, -1.87], [-6.478, -10.444, -1.87], [-3.239, -1.973, -1.87], [-3.239, -10.444, -1.87], [-6.478, -1.973, -1.87], [-8.097, -7.831, -0.935], [-8.097, -9.811, -0.935], [-4.858, -7.831, -0.935], [-4.858, -9.811, -0.935], [-4.858, -2.605, -0.935], [-4.858, -4.585, -0.935], [-1.619, -2.605, -0.935], [-1.619, -4.585, -0.935], [-4.858, -5.218, 0.935], [-4.858, -7.198, 0.935], [-1.619, -5.218, 0.935], [-8.097, -7.198, 0.935], [-4.858, -10.444, 0.935], [-1.619, -1.973, 0.935], [-8.097, -10.444, 0.935], [-4.858, -1.973, 0.935], [-6.478, -7.831, 1.87], [-6.478, -9.811, 1.87], [-3.239, -7.831, 1.87], [-3.239, -9.811, 1.87], [-3.239, -2.605, 1.87], [-3.239, -4.585, 1.87], [-6.478, -2.605, 1.87], [-6.478, -4.585, 1.87], [-3.239, -5.218, 3.74], [-3.239, -7.198, 3.74], [-6.478, -5.218, 3.74], [-6.478, -7.198, 3.74], [-3.239, -10.444, 3.74], [-6.478, -1.973, 3.74], [-6.478, -10.444, 3.74], [-3.239, -1.973, 3.74], [-4.854, -7.828, 4.676], [-4.86, -9.81, 4.678], [-8.102, -7.852, 4.645], [-8.094, -9.83, 4.684], [-1.62, -2.598, 4.667], [-1.622, -4.576, 4.653], [-4.858, -2.604, 4.681], [-4.858, -4.588, 4.674], [-1.654, -5.221, 6.506], [-4.866, -5.221, 6.544], [-4.844, -0.014, 6.564], [-1.624, 0.013, 6.556], [-8.135, -7.192, 6.487], [-1.616, -1.966, 6.526], [-4.857, -1.992, 6.556], [-4.859, -7.202, 6.548], [-6.519, -7.886, 7.375], [-6.494, -2.6, 7.476], [-6.508, -4.58, 7.439], [-3.228, -9.81, 7.47], [-3.227, -7.83, 7.495], [-3.251, -4.563, 7.483], [-3.216, -2.569, 7.497], [-6.476, -9.849, 7.528], [-6.667, -5.298, 9.233], [-0.039, 0.033, 9.334], [-3.193, -5.216, 9.327], [-6.678, -7.24, 9.198], [-6.507, -1.972, 9.342], [-3.196, -7.165, 9.35], [-3.172, -1.897, 9.345], [-6.419, -10.348, 9.488], [-4.968, -7.514, 10.152], [-4.768, -9.51, 10.221], [-4.937, -4.628, 10.19], [-1.646, -4.482, 10.266], [-4.847, -2.453, 10.278], [-8.15, -9.98, 10.399], [-1.595, -2.425, 10.477], [-8.132, -7.892, 10.505], [-5.261, -5.216, 11.4], [-5.457, -0.481, 12.269], [-4.274, -8.956, 12.303], [-1.575, -4.613, 12.318], [-6.198, -6.821, 12.373], [-5.544, -2.608, 12.462], [-1.106, -0.564, 12.472], [-3.442, -2.602, 12.506], [-8.351, -6.698, 12.466], [-6.37, -8.904, 12.577], [-0.976, -2.388, 13.479], [-8.275, -8.607, 13.489], [-5.574, -4.452, 13.519], [-3.02, -0.311, 13.534], [-3.716, -6.541, 13.506], [-2.954, -4.047, 14.562], [-7.521, -6.066, 14.595], [-3.59, -10.29, 14.564], [-4.923, -1.911, 14.614], [-5.532, -8.194, 14.598], [-6.578, -1.493, 16.062], [-2.673, -5.682, 16.066], [-5.272, -9.857, 16.041], [-4.627, -3.588, 16.041], [-7.206, -7.748, 16.046], [-4.925, -5.764, 15.824], [-7.538, -9.932, 15.81], [-6.876, -3.684, 15.824], [-3.004, -7.846, 15.78], [-2.343, -1.595, 15.83], [-2.756, -3.839, 17.289], [-5.332, -8.012, 17.287], [-4.693, -1.745, 17.294], [-7.276, -5.92, 17.302], [-3.389, -10.099, 17.283], [-0.883, -2.204, 18.18], [-3.466, -6.394, 18.18], [-2.822, -0.115, 18.165], [-5.412, -4.297, 18.191], [-8.005, -8.484, 18.179], [-3.634, -4.624, 19.533], [-6.242, -8.817, 19.533], [-5.583, -2.548, 19.539], [-8.18, -6.725, 19.533], [-1.054, -0.443, 19.516], [-5.255, -0.349, 19.564], [-1.357, -4.538, 19.563], [-3.96, -8.705, 19.558], [-3.306, -2.433, 19.554], [-5.899, -6.627, 19.57], [-0.852, -2.183, 20.896], [-3.453, -6.36, 20.89], [-2.798, -0.098, 20.901], [-5.389, -4.29, 20.907], [-7.973, -8.461, 20.907], [-2.706, -3.816, 21.794], [-5.328, -7.991, 21.828], [-4.678, -1.739, 21.827], [-7.278, -5.93, 21.843], [-3.389, -10.103, 21.805], [-6.524, -1.464, 23.096], [-2.647, -5.62, 23.08], [-5.229, -9.81, 23.091], [-4.564, -3.563, 23.047], [-7.19, -7.748, 23.112], [-4.906, -5.728, 23.339], [-7.5, -9.902, 23.245], [-6.792, -3.648, 23.234], [-2.977, -7.768, 23.227], [-2.288, -1.562, 23.233]]}}], "notes_on_the_results": {"notes": ["at electron barriers under 0.37 eV the Fermi level is inside r²SCAN's own conduction band, whose electrons may hold the barrier up", "the search could add or remove atoms at the chemical potentials given, as if from a reservoir, and the interface energy includes what that gained; had the two crystals been their only source, with pure elements left over, the same cells would give 2.65 J/m², or less if those elements reacted in turn"]}, "run_times": ["structure search with the learned potential PET-MAD, 3 runs (156 to 226 atoms): 700 to 959 s each on 16 vCPUs (AMD EPYC).", "r²SCAN relaxation in our DFT code (226 atoms): 813 s on 16 vCPUs (Intel Xeon).", "r²SCAN single point in our DFT code (226 atoms): 1,107 s on 60 vCPUs (Intel Xeon)."]}